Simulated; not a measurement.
{"formula": "Ti3AlC", "space_group": "Pm-3m", "property": "a calculation that gave no result", "of": {"calculation": "a core-hole calculation", "settings": {"element": "Ti", "functional": "hse06"}}, "method": {"name": "a core-hole calculation in HSE06, for the crystal as relaxed in r²SCAN", "program": "dft"}, "structure": {"cell": {"a": 4.167}, "sites": [["Ti", "3c", 0, 0.5, 0.5], ["Al", "1a", 0, 0, 0], ["C", "1b", 0.5, 0.5, 0.5]], "relaxed_in": "r²SCAN", "starting_structure": "a calculated one from the Materials Project"}, "ground_state": {"method": "r²SCAN", "program": "dft", "energy_above_hull_meV_per_atom": 0, "magnetic_order": "none"}, "notes_on_the_results": {"notes": ["The DFT code gave no binding energy, since with the hole the supercell's moments or occupations changed by more than it allows for a hole."]}, "run_times": {"this_calculation": ["HSE06 single point (5 atoms, 432 k-points): 14 s on 16 vCPUs (AMD EPYC).", "HSE06 ΔSCF core-level binding energy from a ground state and a spin-polarised core-hole run, with its final state rejected (40 atoms, 54 k-points): 29 min on 32 vCPUs (AMD EPYC).", "Together these used 16 vCPU-hours."]}}